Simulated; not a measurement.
{"formula": "Co2TaGa", "space_group": "Fm-3m", "property": "surface energy and work function", "of": {"face": "(1 0 0)", "termination": "half a plane of Co, with TaGa at 1.48 Å beneath it as cut"}, "method": {"name": "r²SCAN on a slab", "program": "dft", "known_error": "In our r²SCAN tests on four faces of Fe and Ni, work functions were 0.25 to 1.0 eV too low, and Fe's mean surface energy matched measurement; other magnets' are untested."}, "notes": ["The slab was started in the crystal's magnetic order, and no other was tried at the face.", "The surface stress is rough: in our test on one face of a metal, it went from 0.8 to 1.9 N/m with the mesh and the thickness.", "The moments are sizes, for each element's outermost atoms, however deep those lie. Each is within a sphere whose radius is about 0.4 of its atom's shortest bond, so a change in that bond at the face changes the value by that alone.", "The cut leaves half of one plane on each side, and a face that ends in a whole plane can have very different values.", "The cut breaks 22.9 Co–Co (2.96 Å), 22.9 Co–Ga (2.56 Å), 22.9 Co–Ta (2.56 Å) and 11.4 Ta–Ga (2.96 Å) bonds per nm², for the two new faces together.", "The slab is bare and stoichiometric. A learned potential (PET-OMat) chose its cut and starting positions, from which r²SCAN relaxed it. A reconstruction may have been missed, and no other thickness was tried.", "The values leave out spin–orbit coupling.", "The remaining notes are on the crystal's structure and ground state.", "r²SCAN can give a metal moments that are too large, or that the real one lacks, and can choose the wrong order."], "structure": {"cell": {"a": 5.912}, "sites": [["Co", "8c", 0.25, 0.25, 0.25], ["Ta", "4a", 0, 0, 0], ["Ga", "4b", 0.5, 0.5, 0.5]], "relaxed_in": "r²SCAN", "starting_structure": "a measured one from the Crystallography Open Database", "slab": {"atoms": 32, "thickness_A": 11.8, "surface_cell": {"a": 5.91, "b": 5.91, "gamma": 90.0}}}, "values": {"surface_energy_J_per_m2": 3.06, "work_function_eV": 4.16, "tensile_surface_stress_averaged_over_directions_N_per_m": 3.5, "outer_atoms_move_out_from_slab_middle_A": {"Co": -0.18}, "moment_within_spheres_of_topmost_atoms_μB": {"Co": 1.21}, "their_moment_within_spheres_in_the_crystal_μB": {"Co": 1.16}}, "ground_state": {"method": "r²SCAN", "program": "dft", "energy_above_hull_meV_per_atom": 0, "magnetic_order": "ferromagnetic"}, "notes_on_the_results": {"notes": ["Another cut of this face gives 3.01 J/m², as the mean of its two sides."]}, "run_times": {"this_property": ["The learned potential PET-OMat, first guess at the structure, which DFT may not use (4 atoms): 9 s on 4 vCPUs (AMD EPYC).", "The learned potential PET-OMat, screening and relaxations of candidate slabs, 3 runs (at most 96 atoms): from 20 s (1 face) to 59 s (7 faces) on 16 vCPUs, summing to 1.7 min.", "r²SCAN relaxation in a fixed cell, 5 runs (spin-polarised, cell with vacuum): from 21 s (12 atoms, 81 k-points, 5 steps) to 1.8 min (32 atoms, 49 k-points, 6 steps) on 16 vCPUs (AMD EPYC), summing to 4.7 min.", "r²SCAN single point, 7 runs (spin-polarised): from 18 s (12 atoms, 169 k-points, cell with vacuum) to 2.5 min (32 atoms, 100 k-points, cell with vacuum) on 16 vCPUs (AMD EPYC), summing to 6.7 min.", "r²SCAN single point, 3 runs (4 atoms, spin-polarised): from 54 s (3,211 k-points) to 2.1 min (4,160 k-points) on 4 vCPUs (AMD EPYC), summing to 4.0 min.", "Together these used 3.8 vCPU-hours.", "These runs were for 5 cuts of its faces together."]}}